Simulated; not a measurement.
{"formula": "GeV4S8", "space_group": "I-4m2", "property": "electric field gradients and quadrupole couplings", "method": {"name": "r²SCAN", "program": "dft", "known_error": "In our tests on 74 crystals, none a known magnet or with a U, 83 quadrupole couplings lay typically 10% from the measured ones, but small ones can be far off, and in four salts with nearly degenerate d orbitals Fe's Mössbauer splittings were mostly 1.6 to 3 times too large."}, "notes": ["The gradients are for atoms at rest. Vzz is the tensor's principal value of largest size. A coupling is the size of eQVzz/h, for the isotope's tabulated quadrupole moment Q (Stone, IAEA, INDC(NDS)-0833, 2021). A site's number counts its element's sites in the structure's order.", "The gradients are those of the magnetic state, whose order, uneven filling of the orbitals or slight distortion can give a site a gradient or an asymmetry that the structure's symmetry forbids. Where it makes a site's atoms differ, the largest is given. An NQR line leaves out the hyperfine field of that order, which would split it.", "The remaining notes are on the crystal's structure and ground state.", "r²SCAN can choose the wrong magnetic order, or give one to a crystal that really has none."], "caution": "The crystal's structure or ground state is in some doubt; see the notes after the results.", "values": {"sites": {"Ge": {"Vzz_1e21_V_per_m2": 0.29, "asymmetry": 0.0, "isotope": "73Ge", "quadrupole_coupling_size_MHz": 1.36, "highest_NQR_line_MHz": 0.226}, "V": {"Vzz_1e21_V_per_m2": -1.99, "asymmetry": 0.39, "Vzz_axis": "at 62° to its shortest bond (to S)", "isotope": "51V", "quadrupole_coupling_size_MHz": 2.5, "highest_NQR_line_MHz": 0.526}, "S1": {"Vzz_1e21_V_per_m2": -2.92, "asymmetry": 0.03, "isotope": "33S", "quadrupole_coupling_size_MHz": 4.91, "highest_NQR_line_MHz": 2.45}, "S2": {"Vzz_1e21_V_per_m2": 14.5, "asymmetry": 0.0, "isotope": "33S", "quadrupole_coupling_size_MHz": 24.3, "highest_NQR_line_MHz": 12.2}}}, "structure": {"cell": {"a": 6.895, "c": 9.88}, "sites": [["Ge", "2a", 0, 0, 0], ["V", "8i", 0.2123, 0, 0.3899], ["S", "8i", 0.2524, 0, 0.6258], ["S", "8i", 0.2677, 0, 0.1344]], "relaxed_in": "r²SCAN", "starting_structure": "a calculated one from the Materials Project"}, "ground_state": {"method": "r²SCAN", "program": "dft", "energy_above_hull_meV_per_atom": 4, "magnetic_order": "antiferromagnetic"}, "notes_on_the_results": {"notes": ["By Löwdin's projections, V's d orbitals hold 3.76 electrons, and dxy + dx²−y² − (dxz + dyz)/2 − dz² is −0.15, with z along the axis of Vzz. These counts move charge from anions to cations, so they compare only between sites with like neighbours, and to about 0.03 electron. A positive imbalance makes Vzz more positive, but uneven p orbitals, which aren't counted, often outweigh it.", "The remaining notes are on the crystal's structure and ground state.", "The crystal's structure is within 0.1 Å of space group F-43m.", "The crystal's relaxation began in space group Imm2 with 13 atoms in the primitive cell, and didn't keep that symmetry, though it ended within 0.03 Å of some that it had lacked.", "The starting and relaxed structures are both distorted forms of one more symmetric crystal, but about different axes of it. The given structure, and any values by direction, are those of one domain of that distortion. A mixture of domains, or warmth, could average the distortion out.", "Calculated moments can open a gap as narrow as this crystal's in one that is really a metal, as r²SCAN's do in TaSe₂, though a real gap may also be wider."]}, "run_times": {"this_property": ["r²SCAN single point with electric field gradients (26 atoms, 96 k-points, spin-polarised): 70 s on 16 vCPUs (AMD EPYC).", "r²SCAN single point (26 atoms, 96 k-points, spin-polarised): 2.7 min on 16 vCPUs (AMD EPYC).", "Together these used 62 vCPU-minutes."]}}